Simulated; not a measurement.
{"formula": "MgZnSeS", "space_group": "P3m1", "property": "Bader charges", "method": {"name": "r²SCAN, with Bader's analysis of the density", "program": "our DFT code", "known_error": "In our tests on over 100 crystals, our DFT code's and VASP's mean charges of an element differed by 0.01 e in the median, and by about 0.3 e at most, in perchlorates, where our DFT code's match a calculation with all the electrons."}, "notes": ["A Bader charge is not an oxidation state: in a salt it's usually smaller, and in an alloy it also counts how the atoms share the space.", "Our own script averages the atoms' charges, and gives any maximum of the density on a bond between two like atoms of a non-metal or metalloid to those atoms.", "The remaining notes are on the crystal's structure and ground state.", "The gap in r²SCAN is typically 20 to 30% too narrow, by our tests."], "structure": {"cell": {"a": 4.017, "c": 6.525}, "sites": [["Mg", "1a", 0, 0, 0], ["Zn", "1b", "1/3", "2/3", 0.4746], ["Se", "1a", 0, 0, 0.6025], ["S", "1b", "1/3", "2/3", 0.116]], "relaxed_in": "r²SCAN", "starting_structure": "a calculated one, made by putting other elements into a structure from the Materials Project or the Crystallography Open Database and relaxing it with the learned potential PET-OMat"}, "values": {"mean_charges_e": {"Mg": 1.67, "Zn": 0.87, "Se": -1.05, "S": -1.5}, "mean_basin_volumes_Å3": {"Mg": 6.4, "Zn": 14.3, "Se": 34.7, "S": 35.8}}, "ground_state": {"method": "r²SCAN", "program": "our DFT code", "energy_above_hull_meV_per_atom": 24, "magnetic_order": "none"}, "run_times": {"this_property": ["Our DFT code, r²SCAN single point with Bader charges (4 atoms, 450 k-points): 8 s on 4 vCPUs (AMD EPYC)."]}}